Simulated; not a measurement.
{"formula": "Mg5TeSe4", "space_group": "I-4m2", "property": "barrier to an ion's migration", "of": {"ion": "Se", "charge": -2, "mechanism": "vacancy", "path": "the easiest"}, "method": {"name": "r²SCAN+rVV10 in a supercell, on paths from nudged elastic bands in the learned potential PET-MAD", "program": "The DFT code, with UPET 0.3.1 and ASE 3.30 for the paths", "known_error": "For doubly charged ions in crystals without moments we have compared only four barriers with measurements, which plain r²SCAN missed by 0.1 to 0.3 eV, three of them too low."}, "notes": ["The barrier is the least energy, above the lowest form of one isolated vacancy, at which the hops that were found join into an endless path. The energy to make the vacancy, its binding to other defects, and zero-point motion are left out.", "The potential's own figures come from structures that the learned potential PET-MAD relaxed and DFT didn't. The potential was trained on r²SCAN, and has no notion of charge.", "Within one search, any second potential only recalculates the energies, with no atom moved, and its figures aren't given here.", "An element's sites are numbered in the order in which the structure lists them.", "The search follows a limited number of forms and hops, and can miss a lower path.", "Fixed settings of the search for hops, unless a run says otherwise: BFGS relaxes the defect's forms to 0.015 eV/Å or for 150 steps, whichever comes first. Each hop is first relaxed halfway along, in up to 5 of the roomiest ways past the atoms in between. Only hops that may bear on a barrier, and a few more, get a band, by one of those ways. Another way gets one only if its middle lies below that band's top, so a lower way can be missed. A band starts with 5 to 9 images between its ends, and has springs of 1 eV/Å² and the improved tangent. FIRE moves it to 0.3 eV/Å or for 25 steps, and then, with its top image climbing and looser limits for the others, to 0.04 eV/Å or for 80 steps. A band that passes a resting place is split there. A top image that hasn't settled is then moved on its own, by BFGS. A hop is given up if its ends relax to other places, if over 0.12 eV/Å is left on its top image, or if an atom jumps over 2.2 Å between images. In a larger cell BFGS relaxes each form and saddle to 0.01 eV/Å or for 110 steps, with a saddle kept from moving along its unstable mode, or along its band if none is found. It counts as lost there if its fastest atom's distance to one of its 4 nearest neighbours changes by over 0.3 Å. Any band still running 120 minutes into the search is stopped, and so is any relaxation at 180 minutes.", "Fixed settings of the denser bands in PET-MAD: up to 12 hops that still have no saddle, and may decide the easiest path or the barrier that was asked for, get such bands from two starts, and keep the lower. Those have 7 to 35 images between their ends, whatever number the run has set, and springs of 5 eV/Å². FIRE moves them whole for up to 250 steps, and only then do their top images climb, by BFGS. They are given up 220 minutes into the search, and in this potential the search's other two limits on time are 180 minutes longer than usual.", "Fixed settings of DFT's correction of a hop: it takes up to 10 quasi-Newton steps, which start from the potential's force constants and move no atom over 0.2 Å. They end once the next is predicted to change the energy by under 0.02 eV, or 0.06 after the last that is allowed, and that change is added. A saddle whose first forces reach 0.15 eV/Å (rms) is also tested by a step off it, if any step is left.", "The values leave out spin–orbit coupling.", "The remaining notes are on the crystal's structure and ground state.", "The gap in r²SCAN+rVV10 is typically 20 to 30% too narrow, by our tests."], "caution": "Some of these results are doubtful; see the notes after them.", "structure": {"cell": {"a": 4.274, "c": 29.988}, "sites": [["Mg", "2a", 0, 0, 0], ["Mg", "4e", 0, 0, 0.1925], ["Mg", "4e", 0, 0, 0.4041], ["Te", "2c", 0, 0.5, 0.25], ["Se", "4f", 0, 0.5, 0.048], ["Se", "4f", 0, 0.5, 0.6441]], "relaxed_in": "r²SCAN+rVV10", "starting_structure": "a calculated one, made by putting other elements into a structure from the Materials Project or the Crystallography Open Database and relaxing it with the learned potential PET-OMat"}, "values": {"barrier_eV": 1.23, "path_crosses_the_crystal": "in the ab plane", "hops_calculated_in_DFT": [{"between": "Se2 and Se1", "length_Å": 4.18, "saddle_above_the_lowest_form_eV": 1.23}, {"between": "Se1 and Se1", "length_Å": 4.17, "saddle_above_the_lowest_form_eV": 1.35}], "energy_above_the_lowest_form_eV": {"Se2": 0.0, "Se1": 0.21}, "neighbours_of_the_moving_ion": {"at_the_limiting_saddle": "2 Mg at 2.50 to 2.86 Å, 3 more Mg at 2.95 to 3.10 Å and 2 Se at 3.59 Å", "nearest_other_atom_there": "Mg at 4.30 Å", "nearest_Mg_there_had_they_not_moved": "2.05 to 3.01 Å", "nearest_Mg_when_it_is_on_its_lattice_site": "4 at 2.58 Å"}, "by_the_learned_potential_alone": {"barrier_without_size_correction_eV": null, "energies_along_the_limiting_hop_without_size_correction_eV": [0.13, 0.49, 1.03, 1.28, 1.28, 1.27, 1.01, 0.46, 0.07], "limiting_hop_bows_by_Å": 0.5}}, "ground_state": {"method": "r²SCAN+rVV10", "program": "dft", "energy_above_hull_meV_per_atom": 30, "magnetic_order": "none"}, "notes_on_the_results": {"notes": ["The supercell has 90 atoms and repeats every 12.8 Å, with the crystal's lattice held. The vacancy is made by removing Se²⁻, against a uniform background charge, so no polaron goes with it.", "As the potential relaxes it in this supercell, without DFT, the vacancy is lowest at Se2. It is 0.07 eV higher at Se1. As DFT relaxed Se1, an atom moved 0.9 Å, so its energy may be another form's.", "The potential, which knows no charge, moves atoms of another element by over 0.7 Å, so DFT also started the charged vacancy without that move. From both starts DFT left those atoms in the same places, to within 0.6 Å, though these needn't be where the potential put them.", "For the vacancy, DFT's energy is that of a structure which the potential relaxed and DFT didn't, since DFT's forces on it were already small.", "The barrier isn't corrected for the strain between the defect and its periodic copies, which is often worth 0.1 eV. The potential's correction, from a cell of 180 atoms (17.5 Å), wasn't applied, since its energies shift there against each other by up to 0.31 eV, which is more than strain would explain, so the cell's size may matter more than usual. The potential's own barrier is about the same in both cells, at 1.28 and 1.30 eV.", "On the potential's vacancy and saddle, r²SCAN+rVV10 found forces of 0.04 eV/Å (rms). Relaxing the saddle in r²SCAN+rVV10 moved atoms by up to 0.11 Å. That took 1 step for the saddle.", "Of 9 candidate hops, the potential has a finished band for 7. With no correction for the cell's size, it has the limiting hop's top at 1.28 eV. The lowest hops that this calculation left to the potential are one from Se1 to Se1, of 4.27 Å along a, with its top at 1.89 eV; another from Se1 to Se1, of 4.27 Å along a, at 1.92 eV. Those with no finished band include one from Se2 to Se1, of 5.76 Å along c, whose roughly relaxed middle lies at 3.02 eV.", "No barrier is given for all three directions, since Se's sites don't join up in all three directions by hops of up to 6.3 Å, the longest that the search follows.", "The potential's own barrier has no value, since the vacancy's forms shift against each other by 0.31 eV between supercells of 90 and 180 atoms. Taken as they stand, its energies give 1.28 eV in this supercell."]}, "run_times": {"this_property": ["The learned potential PET-MAD, relaxations and nudged elastic bands for a vacancy's hops, then single points of the smaller cell in PET-OMat (89 atoms, at least 7 paths, minima and saddles relaxed again with 179 atoms): 11 min on 16 vCPUs (AMD EPYC).", "The learned potential PET-MAD, finite-difference Hessian to precondition DFT's steps, 5 runs (89 atoms): 63 to 81 s each on 4 vCPUs (AMD EPYC), summing to 5.8 min.", "r²SCAN+rVV10 single point, 17 runs (89 atoms, 1 k-point, charged cell): 17 to 52 s each on 16 vCPUs (Intel Xeon), summing to 8.4 min.", "Together these used 5.7 vCPU-hours."]}}